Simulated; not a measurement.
{"formula": "MnPtCu2", "space_group": "I-4m2", "property": "magnetocrystalline anisotropy and orbital moments", "method": {"name": "r²SCAN with spin–orbit coupling, in the projected form, by second variation, summed by tetrahedra", "program": "dft", "known_error": "On 20 ferromagnetic metals in our tests, given their measured structures and orders, it had the measured easy direction for 16 and the anisotropy constant within a factor of two for 10, but another order can reverse its sign. r²SCAN has no unique form for spins that can tilt. On 60 random magnets with small cells, in the DFT code but with smearing, older PAW data and coarser k-meshes, the spin–orbit part in its multicollinear form, which we trust less, differed from the projected form's by a median of 21%, and had the other sign for 6. In the projected form, second variation came within 10% of self-consistent runs for 56 of the 58 of those that had both."}, "notes": ["With so heavy an element, second variation can be a third off a self-consistent result.", "The anisotropy is for 0 K, and includes the dipolar energy. We haven't tested the orbital moments against measurements.", "An element's sites are numbered as they come in the structure.", "The remaining notes are on the crystal's structure and ground state.", "r²SCAN can give a metal moments that are too large, or that the real one lacks, and can choose the wrong order."], "values": {"anisotropy_constant_MJ_per_m3": 2.36, "anisotropy_energy_meV_per_magnetic_atom": 0.78, "easy_axis": "c", "direction_is_clear_of_the_k_point_error": true, "orbital_moments_μB": {"spins along c": {"Mn": 0.024, "Cu1": 0.004}, "spins along a": {"Mn": 0.029, "Cu1": 0.008}}}, "structure": {"cell": {"a": 3.781, "c": 7.374}, "sites": [["Mn", "2a", 0, 0, 0], ["Pt", "2c", 0, 0.5, 0.25], ["Cu", "2b", 0, 0, 0.5], ["Cu", "2d", 0, 0.5, 0.75]], "relaxed_in": "r²SCAN", "starting_structure": "a calculated one from the Alexandria database"}, "ground_state": {"method": "r²SCAN", "program": "dft", "energy_above_hull_meV_per_atom": 44, "magnetic_order": "antiferromagnetic"}, "notes_on_the_results": {"notes": ["In the calculated order, spins are parallel out to 3.78 Å, and opposed in all of the Mn–Mn pairs at 4.55 Å and in none at 5.35 Å. The real crystal's pattern can be another.", "Spin–orbit coupling is added to the collinear state by second variation. In r²SCAN the spin moments within atomic spheres are Mn ±3.94, Cu1 ±0.09 μB.", "The easy axis is c. Spins at right angles to it, along a, cost 0.78 meV per magnetic atom more, so K = 2.36 MJ/m³, to within about 0.06 from the k-points and how they are summed.", "In meV per magnetic atom, the energy along a less that along c is made of +0.88 from spin–orbit coupling in second variation with smearing, +0.00 from removing the smearing and −0.10 from the dipolar fields between the atoms (without a sample's shape). Half the change in each element's spin–orbit energy is Mn −0.26, Pt +1.12, Cu +0.01. That splits what two elements cause together equally between them, and would add up to the first part if second order were exact.", "Orbital moments are means over a site's atoms, projected on orthogonalised (Löwdin) atomic orbitals, in second variation, and positive where parallel to the atom's spin.", "The dipolar part is summed over the spin density of the run without spin–orbit coupling. It leaves out each atom's field on itself, taking an atom to be all the points that lie nearest to it.", "In its projected form, r²SCAN sees the spin density only along the direction that is being tested, so a tilt of the spins away from that direction has no exchange field.", "The finest k-mesh has 3,456 points. The directions' energies are summed on it by tetrahedra, which have no smearing but converge more slowly with the k-mesh. The density, the spin and orbital moments and the elements' shares have a Gaussian smearing of 0.1 eV. The PAW data and the cutoff, of 627 eV, are the defaults of the DFT code."]}, "run_times": {"this_property": ["r²SCAN single point (8 atoms, 432 k-points, spin-polarised): 55 s on 4 vCPUs (Intel Xeon).", "NumPy and SciPy, dipolar sum over the spin density: 7 s on 4 vCPUs (Intel Xeon).", "r²SCAN single point with force-theorem magnetic anisotropy, continued from the converged state (8 atoms, 432 k-points, 3,456-point k-mesh for the non-self-consistent bands, spin-polarised): 10 min on 4 vCPUs (Intel Xeon).", "Together these used 46 vCPU-minutes."]}}